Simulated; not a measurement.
{"formula": "Ba3SrTi4O12", "space_group": "I4mm", "property": "core-level shift in X-ray photoemission", "of": {"line": "Ti 2p", "reference": "titanium, in space group 194"}, "method": {"name": "r²SCAN without spin–orbit coupling, with a core electron taken out of one atom in a supercell of 80 atoms, and the valence electrons relaxed (ΔSCF). Our own script subtracts the reference crystal's result", "program": "VASP 6.6.1, with our DFT code and pydefect 0.10.1 for a charged supercell's images", "known_error": "In our tests on 16 lines of oxides with a gap, 11 shifts were 0.4 to 1.5 eV above the measured ones, by 1.1 on average, and the others, which were Ti's and those of the narrow-gap Bi₂O₂Se, were up to 0.8 below them."}, "notes": ["The hole leaves the supercell charged. The screening part includes a correction of +0.38 eV for its periodic images, with the electrons' permittivity of 5.1 to 5.7 that our DFT code gives in r²SCAN.", "Counted from the valence band's top, as the known error's measurements of such crystals are too, a shift tells as much of that top as of the atom's charge. Counted from the Fermi level, as most spectra are, the line would lie higher by up to that top's real distance from the conduction band. The top is r²SCAN's, whose error differs between kinds of state, so a small shift between two crystals with unlike tops may be the functional's.", "A positive shift is a higher binding energy than the reference's. The initial-state part is from the level's depth in the ground state, and the screening part is positive where the hole is screened less well than in the reference. Satellites, vibrations and surfaces are left out.", "The level's depth is from the crystal's own cell, and the screening part from two runs of the supercell with the same settings, with the hole and without. There the hole's atom is a species of its own, and the others may have softer PAW files.", "The reference was calculated at its measured structure.", "The remaining notes are on the crystal's structure and ground state.", "The gap in r²SCAN is typically 20 to 30% too narrow, by our tests."], "values": {"binding_energy_from_the_valence_band_top_eV": 455.51, "binding_energy_shift_eV": 1.71, "initial_state_part_eV": -0.03, "screening_part_eV": 1.74, "counted_from": "the valence band's top", "reference_counted_from": "the Fermi level"}, "structure": {"cell": {"a": 7.912, "c": 8.123}, "sites": [["Ba", "2a", 0, 0, 0], ["Ba", "4b", 0, 0.5, 0.0006], ["Sr", "2a", 0, 0, 0.5089], ["Ti", "8c", 0.2492, 0.2492, 0.2591], ["O", "8c", 0.2466, 0.2466, 0.4848], ["O", "8d", 0.2476, 0, 0.7399], ["O", "8d", 0.2492, 0, 0.2408]], "relaxed_in": "r²SCAN", "starting_structure": "an ordered model of a disordered alloy, made by putting other elements into a structure from the Materials Project or the Crystallography Open Database and relaxing it with the learned potential PET-OMat"}, "ground_state": {"method": "r²SCAN", "program": "our DFT code", "energy_above_hull_meV_per_atom": 6, "magnetic_order": "none"}, "run_times": {"this_property": ["Our DFT code, r²SCAN DFPT permittivity and Born charges with their ground state (20 atoms, 72 k-points, further k-points of its own for the field's response): 20 s on 16 vCPUs (AMD EPYC).", "pydefect, image-charge correction: 2 s on 4 vCPUs (AMD EPYC).", "Its runs, timed or not, include those on its reference."]}}